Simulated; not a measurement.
{"formula": "Cs2NiWS4", "space_group": "Fddd", "property": "relaxed structure and formation energy", "method": {"name": "r²SCAN+rVV10", "program": "dft"}, "notes": ["A learned potential took the relaxation's first steps, and DFT finished it. No distortion of lower symmetry was looked for, except any that an order of spins or orbitals brings, so the crystal may be unstable against one.", "The values with spin–orbit coupling rest on a further run, with no atom moved. All the others leave it out.", "The hull is built from a list of measured and predicted phases of these elements, in the same method. Most of those were relaxed by a learned potential and then loosely by DFT, which in a few left the potential's cell as it was.", "In our tests the cohesive energies of 22 transition metals missed by 0.4 eV per atom on average, and a compound carries its elements' errors in proportion.", "Our list of phases has no other structure of this formula, so none was compared."], "caution": "Some of these results are doubtful; see the notes after them.", "structure": {"origin_choice": 2, "cell": {"a": 5.351, "b": 14.077, "c": 24.135}, "sites": [["Cs", "16g", 0.125, 0.125, 0.3011], ["Ni", "8a", 0.125, 0.125, 0.125], ["W", "8b", 0.125, 0.125, 0.625], ["S", "32h", 0.1239, 0.2835, 0.8233]], "relaxed_in": "r²SCAN+rVV10", "before_relaxation": {"source": "a calculated one from the Alexandria database", "space_group": "Fddd", "origin_choice": 2, "cell": {"a": 5.411, "b": 14.437, "c": 25.043}, "sites": [["Cs", "16g", 0.125, 0.125, 0.3001], ["Ni", "8a", 0.125, 0.125, 0.125], ["W", "8b", 0.125, 0.125, 0.625], ["S", "32h", 0.1232, 0.2853, 0.8247]]}}, "values": {"formation_energy_eV_per_atom": -1.09, "energy_above_hull_meV_per_atom": 0, "cohesive_energy_eV_per_atom": 4.49, "band_gap_eV": 0.94, "gap_is_direct": false, "least_direct_gap_eV": 1.13, "density_g_per_cm3": 4.65, "volume_Å3_per_atom": 28.4, "magnetic_order": "none", "formation_energy_with_spin_orbit_eV_per_atom": -1.083, "band_gap_with_spin_orbit_eV": 0.94, "least_direct_gap_with_spin_orbit_eV": 1.1, "dimensions_of_bonding": 3, "is_polar": false, "nearest_neighbours_Å": {"W–S": 2.23, "Ni–S": 2.24, "Cs–S": 3.52}, "neighbours": {"Cs": "8 S (2 at 3.52, 4 at 3.53 and 2 at 3.76 Å)", "Ni": "4 S at 2.24 Å and 2 W at 2.68 Å [NiS₄ tetrahedron, angles 106 to 112°]", "W": "4 S at 2.23 Å and 2 Ni at 2.68 Å [WS₄ tetrahedron]", "S": "1 W at 2.23 Å, 1 Ni at 2.24 Å (W–S–Ni 73°) and 4 Cs (1 at 3.52, 2 at 3.53 and 1 at 3.76 Å)"}, "lowest_mixture_of_other_formulas": [{"formula": "Cs2WS4", "space_group": "Pnma", "share_of_atoms": 0.875, "formation_energy_eV_per_atom": -1.219, "structure_is_from": "the Materials Project"}, {"formula": "Ni", "share_of_atoms": 0.125}], "energy_above_that_mixture_meV_per_atom": -24}, "notes_on_the_results": {"notes": ["Through its 4 S, Ni shares edges with 2 W. Through its 4 S, W shares edges with 2 Ni. That count leaves out Cs.", "The formation energy is relative to bcc Cs, ferromagnetic fcc Ni, bcc W and orthorhombic S₈.", "No moments survive from a start with parallel spins.", "The band gap is indirect, from a point near k = (0.59, 0, 0) to Γ. The least direct gap lies at Γ. Here k is in the reciprocal axes of the conventional cell.", "At its size, the gap in r²SCAN+rVV10 is typically 20 to 40% too narrow, by our tests, and can be under half the real one."], "on_the_method": {"known_error": "On compounds with a large volume per atom in our tests, it missed measured formation enthalpies by 0.06 eV per atom and volumes by 1.7% on average. Its competing phases and elements may have used any of our builds. Put on one zero, their energies agreed within 0.13 meV per atom in nine of ten, but about one magnetic run in fifty ended in another state."}}, "run_times": {"relaxation_and_ground_state": ["The learned potential PET-OMat, first guess at the structure, which DFT may not use (16 atoms): 9 s on 4 vCPUs (Intel Xeon).", "r²SCAN+rVV10 single point, 3 runs (16 atoms): from 16 s (30 k-points) to 37 s (80 k-points) on 4 vCPUs (Intel Xeon), summing to 82 s.", "r²SCAN+rVV10 relaxation (16 atoms, 20 k-points, 6 steps): 17 s on 16 vCPUs (AMD EPYC).", "r²SCAN+rVV10 single point with band energies, 2 runs (16 atoms, 80 k-points): 17 s (bands at 10 k-points) and 23 s (bands at 74 k-points) on 16 vCPUs (Intel Xeon).", "r²SCAN+rVV10+SOC single point with band energies (16 atoms, 30 k-points, bands at 12 k-points): 30 s on 16 vCPUs (Intel Xeon).", "Together these used 29 vCPU-minutes."]}}